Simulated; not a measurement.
{"formula": "C14H8O3", "space_group": "P2_12_12", "property": "refractive index and optical absorption", "method": {"name": "r²SCAN+rVV10 by independent particles, moved to HSE06's gap, without excitons, local fields, phonons or spin–orbit coupling", "program": "dft", "known_error": "In our tests on three crystals of molecules or rare-gas atoms the refractive index was 6 to 9% too high, partly because their relaxed cells are denser than the measured ones."}, "notes": ["Local fields, which are strong in a molecule or a molecular ion, would lower the index most along its bonds, and can halve the birefringence, though they hardly changed a carbonate's.", "The onsets rest on HSE06's gap, which is too narrow in such crystals, and leave out excitons, which lower a real edge and so take back much of that error, or reverse it. In our two tests, that gap lay 0.3 and 0.4 eV above the measured edge of absorption.", "Coordinates of k are in the reciprocal axes of the conventional cell.", "The remaining notes are on the crystal's structure and ground state.", "In a crystal of molecules, the gap in r²SCAN+rVV10 was typically 35 to 45% narrower than by G₀W₀ in our tests."], "structure": {"cell": {"a": 3.75, "b": 17.026, "c": 7.312}, "sites": [["C", "4c", 0.0386, 0.0919, 0.3821], ["C", "4c", 0.0637, 0.0409, 0.2311], ["C", "4c", 0.1025, 0.9297, 0.5627], ["C", "4c", 0.1427, 0.1706, 0.3668], ["C", "4c", 0.1849, 0.6492, 0.944], ["C", "4c", 0.2012, 0.0721, 0.0682], ["C", "4c", 0.2133, 0.6991, 0.794], ["H", "4c", 0.0716, 0.6696, 0.0716], ["H", "4c", 0.1165, 0.2081, 0.4856], ["H", "4c", 0.124, 0.7595, 0.8017], ["H", "4c", 0.2252, 0.0347, 0.9494], ["O", "2a", 0, 0, 0.6402], ["O", "4c", 0.2256, 0.3867, 0.3407]], "relaxed_in": "r²SCAN+rVV10", "starting_structure": "a measured one from the Crystallography Open Database"}, "values": {"refractive_index_at_long_wavelengths": 1.89, "electronic_permittivity": 3.58, "refractive_index_at_589_nm": 1.97, "refractive_index_at_589_nm_by_polarisation": {"along a": 1.69, "along b": 2.14, "along c": 2.04}, "birefringence_at_long_wavelengths": 0.391, "birefringence_at_589_nm": 0.455, "abbe_number": 15, "onset_of_direct_absorption_at_1_per_μm_eV": 3.99, "onset_above_band_gap_eV": 0.12, "onset_of_direct_absorption_at_10_per_μm_eV": 4.24, "direct_absorption_at_589_nm_per_μm": 0, "efficiency_of_an_ideal_solar_cell_0.5_μm_thick_by_direct_absorption_percent": 0.0}, "ground_state": {"method": "r²SCAN+rVV10", "program": "dft", "energy_above_hull_meV_per_atom": 233, "magnetic_order": "none"}, "notes_on_the_results": {"notes": ["Every transition is moved up by 0.75 eV, which makes the least direct gap 3.99 eV, as in HSE06. The band gap in HSE06 is 3.87 eV, and without phonons nothing is absorbed between the two.", "The transition across r²SCAN+rVV10's least direct gap, at the zone-boundary point k = (0, 0, 0.5), is weak: its Kane energy 2|p|²/m is 0.14 eV, as a mean over polarisations (0.00 along a, 0.00 along b and 0.41 along c). That is summed over the 2 transitions within about 0.03 eV of the lowest. The first transition at that point whose mean Kane energy is 1 eV or more lies 0.29 eV higher.", "Some polarisation reaches 1 per μm at 3.99 eV, and at 4.19 eV all of them do, a spread of 0.19 eV. By axis, it is first reached at 4.06 eV along a, 4.19 eV along b and 3.99 eV along c.", "Up to 11 eV, the mean ε₂, smoothed by 0.1 eV, has 6 peaks, of which the lowest in energy and the most prominent are 6.3 at 4.4 eV, 5.1 at 4.8 eV, 3.9 at 5.6 eV and 3.9 at 6.6 eV."]}, "run_times": {"this_property": ["HSE06 single point with band energies (50 atoms, 18 k-points, bands at 6 k-points): 51 s on 16 vCPUs (Intel Xeon).", "r²SCAN+rVV10 single point with independent-particle optics (50 atoms, 36 k-points, 18-point k-mesh for the optics, 199 bands, k·p interpolation between the k-points): 44 s on 16 vCPUs (Intel Xeon).", "r²SCAN+rVV10 single point with independent-particle optics (50 atoms, 36 k-points, 1 k-point for the optics, 69 empty bands): 12 s on 16 vCPUs (AMD EPYC).", "Together these used 29 vCPU-minutes."]}}